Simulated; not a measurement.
{"formula": "C8H6N4O8", "space_group": "P2_1/c", "property": "effective masses", "method": {"name": "r²SCAN+rVV10 without spin–orbit coupling or phonons, as the bare bands' conductivity masses, averaged over each edge's carriers at 300 K", "program": "The DFT code and BoltzTraP2 26.3.1"}, "notes": ["A carrier's mass is the harmonic mean over directions.", "The distance to the next band is the least at one k-point, among the states within 0.1 eV of the edge.", "Values are capped at 50 mₑ. A heavier mass is only rough, and the interpolation's noise can make it far too light.", "Coordinates of k are in the reciprocal axes of the conventional cell.", "The remaining notes are on the crystal's structure and ground state.", "In a crystal of molecules, the gap in r²SCAN+rVV10 was typically 35 to 45% narrower than by G₀W₀ in our tests."], "caution": "The crystal's structure or ground state is in some doubt; see the notes after the results.", "structure": {"cell": {"a": 5.778, "b": 5.453, "c": 17.647, "beta": 101.05}, "sites": [["C", "4e", 0.0221, 0.1876, 0.1365], ["C", "4e", 0.1751, 0.1739, 0.5934], ["C", "4e", 0.3533, 0.241, 0.5578], ["C", "4e", 0.4109, 0.0208, 0.5231], ["H", "4e", 0.0447, -0.009, 0.1305], ["H", "4e", 0.1624, 0.7364, 0.3836], ["H", "4e", 0.4251, 0.0774, 0.0559], ["O", "4e", 0.0597, 0.245, 0.7172], ["O", "4e", 0.1285, 0.5675, 0.0821], ["O", "4e", 0.2825, 0.1953, 0.3299], ["O", "4e", 0.3786, 0.0113, 0.2309], ["N", "4e", 0.2601, 0.1421, 0.2629], ["N", "4e", 0.2786, 0.6637, 0.0373]], "relaxed_in": "r²SCAN+rVV10", "starting_structure": "a measured one from the Crystallography Open Database"}, "values": {"electron_mass_mₑ": 18, "electron_masses_by_direction_mₑ": {"at 4° from a": 7.7, "at 4° from the normal to the ab plane": 45, "along b": "over 50"}, "electron_density_of_states_mass_mₑ": 16, "effective_density_of_conduction_states_at_300_K_per_cm3": 1.7e+21, "conduction_bottom_at": "near k = (0.49, 0.38, −0.08)", "distance_to_the_next_conduction_band_eV": 0.0, "hole_mass_mₑ": 8.2, "hole_masses_by_direction_mₑ": {"along a": 2.9, "normal to the ab plane": 47, "along b": "over 50"}, "hole_density_of_states_mass_mₑ": 11, "effective_density_of_valence_states_at_300_K_per_cm3": 9.5e+20, "valence_top_at": "Γ", "distance_to_the_next_valence_band_eV": 0.0}, "ground_state": {"method": "r²SCAN+rVV10", "program": "dft", "energy_above_hull_meV_per_atom": 668, "magnetic_order": "none"}, "notes_on_the_results": {"notes": ["Electrons, whose edge lies at a point near k = (0.49, 0.38, −0.08): 7.71 mₑ at 4° from a, 45.3 at 4° from the normal to the ab plane and 57 along b, with a harmonic mean of 17.7. Their density-of-states mass, with all bands and valleys, is 16.4 mₑ. At the edge's own wavevector, the next band lies 0.02 eV higher. Among the states within 0.1 eV of the edge, that vertical distance falls to zero.", "Holes, whose edge lies at Γ: 2.93 mₑ along a, 46.6 normal to the ab plane and 230 along b, with a harmonic mean of 8.18. Their density-of-states mass, with all bands and valleys, is 11.2 mₑ. At the edge's own wavevector, the next band lies 0.04 eV lower. Among the states within 0.1 eV of the edge, that vertical distance falls to zero.", "The remaining notes are on the crystal's structure and ground state.", "Its volume ends 8% smaller and its cell's a ends 7% shorter than in the measured structure from which it began. The calculation leaves out thermal and zero-point expansion."], "on_the_method": {"known_error": "We have no test on crystals of molecules or on bands as narrow as its electrons' and holes', whose masses depend strongly on the functional, and whose real carriers often hop as small polarons."}}, "run_times": {"this_property": ["r²SCAN+rVV10 single point with band energies, 6 runs (52 atoms, 18 k-points): from 10 s (bands at 1 k-point) to 2.1 min (bands at 320 k-points) on 16 vCPUs, summing to 4.8 min.", "BoltzTraP2, band interpolation and Boltzmann transport (52 atoms, 10 bands, 250 irreducible k-points): 4 s on 4 vCPUs (AMD EPYC).", "Together these used 77 vCPU-minutes."]}}